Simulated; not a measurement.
{"conductor": "TaN (WC type)", "boundary": "(22-41) twin boundary", "disorientation_deg": 66, "series": ["The resistance of grain boundaries in TaN (WC type): twins by 180° on planes through [1-100]", "The resistance of grain boundaries in TaN (WC type): twins by 180° about the boundary's normal", "The resistance of the (22-41) twin boundary in WC type conductors"], "method": "Landauer transmission at zero bias between two semi-infinite perfect crystals, from plane-wave PAW DFT in our DFT code, in r²SCAN, PBEsol and LAK (the meta-GGA of Lebeda, Aschebrock and Kümmel), all on one structure. The junction's potential comes from a slab of 190 atoms, with about 25 Å or more of each crystal, k-points that span 57 Å or more, Fermi–Dirac occupations at 300 K and no search for lower electronic states. Each crystal's potential comes from a bulk run of its own. The plane waves fade out smoothly around 510 eV in r²SCAN, 480 eV in PBEsol and 570 eV in LAK. The conductance per area, G, is averaged over the electrons' energies at 300 K, with the atoms at rest, and is summed over 1,157 inequivalent k-points in r²SCAN, which the program refined. With G₁ and G₂ the perfect crystals' ballistic conductances, the specific resistance is 1/G − (1/G₁ + 1/G₂)/2, a formula that takes the arriving electrons' directions to be randomised. 1 fΩ m² is 10⁻¹⁵ Ω m². In r²SCAN, PBEsol and LAK we left out the program's second self-consistent run, at 300 K and on refined k-points.", "structure_found_by": "The clean boundary is flat, ordered and at 0 K. 1,417 trials on interatomic potentials, ranked by the learned potential PET-MAD, proposed its forms, at the crystal's own composition. r²SCAN relaxed the best in a periodic bicrystal, whose boundaries are about 12 Å apart, and this is the lowest that ended soundly, or the simplest that ties with it. It was then set between two perfect crystals at r²SCAN's lattice, which were held at the offset of that bicrystal's grains, and r²SCAN relaxed the 18 Å between them again, in a slab with about 7 Å or more of each.", "tests": "On 15 ordered grain boundaries in 11 conductors, 25 Å of each crystal in the slab changed the resistance by at most 0.5%. Relaxing a region about 10 Å thicker around each of those boundaries changed its resistance by at most 2%. As a second code, SIESTA with TBtrans repeated 200 of our smaller ordered boundaries in PBEsol, on the same structures and by the same formula. Of those, 95 had a guest, and 183 were drawn at random. It gave no result on 2 more. Our DFT code's whole resistance differed from SIESTA's by a median 1.3%, and by at most 20%.", "lab_check": "We found no usable measurement of the resistance of a boundary or fault in such a compound. On elemental metals' clean boundaries this method missed its lab check, as in earlier studies, since real polycrystals resisted up to several times as much.", "doubts": ["Some of these results are doubtful; see the notes after them."], "results": {"r²SCAN": {"specific_resistance_fOhm_m2": 61.0, "conductance_per_fOhm_m2": 0.01109, "perfect_crystal's_ballistic_conductance_per_fOhm_m2": 0.0343, "percent_of_channels_reflected": 67.6, "program's_estimate_of_the_k_sum's_error_in_the_conductance_percent": 1.0}, "PBEsol": {"specific_resistance_fOhm_m2": 59.1, "conductance_per_fOhm_m2": 0.01227, "perfect_crystal's_ballistic_conductance_per_fOhm_m2": 0.0447, "percent_of_channels_reflected": 72.6, "program's_estimate_of_the_k_sum's_error_in_the_conductance_percent": 1.0}, "LAK": {"specific_resistance_fOhm_m2": 70.6, "conductance_per_fOhm_m2": 0.009449, "perfect_crystal's_ballistic_conductance_per_fOhm_m2": 0.0284, "percent_of_channels_reflected": 66.7, "program's_estimate_of_the_k_sum's_error_in_the_conductance_percent": 1.0}, "PBEsol+SOC": {"no_result": "It ran out of memory."}}, "range_across_methods_as_percent_of_their_mean": 18.0, "resistivity_that_one_such_boundary_across_a_line_every_10_nm_would_add_uOhm_cm": {"r²SCAN": 610, "PBEsol": 591, "LAK": 706}, "copper_calculated_likewise": {"boundary": "Σ5 (210)[001] symmetric tilt boundary", "specific_resistance_fOhm_m2": {"r²SCAN": 0.142, "PBEsol": 0.14, "LAK": 0.146}, "this_boundary's_over_that": {"r²SCAN": 430, "PBEsol": 420, "LAK": 480}}, "the_boundary": {"about": "In r²SCAN, for the clean boundary in the periodic bicrystal. A bond joins unlike atoms within 2.78 Å. An atom is disturbed if its neighbours lie, as a root mean square, over a tenth of the shortest bond from their places in either grain.", "lattice_constants_A": [2.937, 2.937, 2.885], "energy_J_m2": 3.107, "excess_volume_A3_per_A2": 0.35, "repeat's_area_A2": 30.3, "the_boundary's_plane_is": "no mirror or glide plane", "disturbed_atoms_per_nm2": 52.8, "net_bonds_missing_per_nm2": 16.5, "shortest_distances_A": {"bicrystal": {"N–N": 2.59, "N–Ta": 2.03, "Ta–Ta": 2.71}, "bulk": {"N–N": 2.88, "N–Ta": 2.23, "Ta–Ta": 2.88}}}, "its_electrons": {"method": "r²SCAN", "percent_reflected_at_0.15_eV_below_the_Fermi_level_at_it_and_0.15_eV_above": [56, 67, 91], "least_and_most_Bader_charge_e": {"between_the_crystals": {"Ta": [1.23, 1.86], "N": [-1.67, -1.59]}, "in_the_lower_crystal": {"N": -1.66, "Ta": 1.66}}}, "structure": {"repeat_in_the_plane_A": [[5.0862, 0.0, 0.0], [-2.5431, 5.9534, 0.0]], "lower_crystal": {"fills_the_heights_below_A": 3.255, "vectors_A": [[5.0862, 0.0, 0.0], [-2.5431, 5.9534, 0.0], [0.0, -2.7956, 0.7115]], "atoms_A": [["Ta", 0.208, 3.642, 6.278], ["N", 1.055, 2.606, 8.057]]}, "atoms_between_A": [["Ta", 0.208, 2.918, 3.434], ["N", 3.599, 1.52, 3.79], ["Ta", 0.208, 0.123, 4.144], ["N", 1.055, 4.678, 4.502], ["Ta", 2.751, 3.281, 4.857], ["N", 1.056, 1.884, 5.215], ["Ta", 2.753, 0.485, 5.567], ["N", -1.486, 5.041, 5.923], ["Ta", 0.208, 3.643, 6.283], ["N", 3.601, 2.244, 6.637], ["Ta", 0.21, 0.848, 6.993], ["N", 1.057, 5.403, 7.345], ["Ta", 2.75, 4.0, 7.699], ["N", 1.053, 2.603, 8.071], ["Ta", 2.75, 1.211, 8.412], ["N", -1.491, 5.788, 8.751], ["Ta", 0.214, 4.361, 9.134], ["N", 3.589, 2.96, 9.52], ["Ta", 0.231, 1.596, 9.87], ["N", 3.592, 0.178, 10.184], ["Ta", 2.724, 4.766, 10.504], ["N", 1.179, 3.371, 10.969], ["Ta", 2.729, 1.809, 11.28], ["N", 1.047, 0.557, 11.51], ["Ta", 0.036, 4.953, 11.973], ["N", -1.024, 2.446, 12.736], ["Ta", 2.406, 3.745, 13.149], ["Ta", -0.143, 0.623, 13.533], ["N", -1.131, 5.064, 13.633], ["N", 1.466, 2.038, 14.162], ["Ta", -0.187, 3.377, 14.485], ["N", 1.487, 4.834, 14.834], ["Ta", 2.33, 0.266, 15.124], ["N", 4.032, 1.611, 15.489], ["Ta", 2.332, 3.033, 15.902], ["N", -1.044, 4.446, 16.259], ["Ta", 2.339, 5.839, 16.563], ["N", 1.495, 1.267, 16.939], ["Ta", -0.205, 2.67, 17.306], ["N", 1.492, 4.082, 17.662], ["Ta", -0.203, 5.471, 18.005], ["N", 4.032, 0.911, 18.365], ["Ta", 2.339, 2.312, 18.725], ["N", -1.053, 3.711, 19.082], ["Ta", 2.337, 5.109, 19.432], ["N", 1.489, 0.551, 19.79], ["Ta", -0.206, 1.949, 20.145], ["N", 1.49, 3.348, 20.503], ["Ta", -0.206, 4.745, 20.857], ["N", 4.03, 0.19, 21.214]], "upper_crystal": {"fills_the_heights_above_A": 21.392, "vectors_A": [[-5.0862, 0.0, 0.0], [2.5431, -5.9534, 0.0], [0.0, 2.7956, 0.7115]], "atoms_A": [["Ta", 2.335, 2.311, 18.724], ["N", 1.488, 3.347, 20.503]]}}, "notes_on_the_results": {"doubts": ["In r²SCAN, PBEsol and LAK: a crystal has few channels. "]}, "run_times": ["r²SCAN relaxation between two leads, in our DFT code (90 atoms): 27 s on one H100.", "r²SCAN transmission in our DFT code (190 atoms): 349 s on one H100.", "PBEsol transmission in our DFT code (190 atoms): 257 s on one H100.", "LAK transmission in our DFT code (190 atoms): 297 s on one H100.", "transmission in our DFT code, with no result as it ran out of memory, 3 runs: 38 to 107 s each on one H100.", "PBEsol+SOC transmission in our DFT code, in which at least one calculation stopped for want of memory, 3 runs: 3 to 4 s each on 32 vCPUs (AMD EPYC, Intel Xeon)."]}